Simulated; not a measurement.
{"formula": "Ag5Sc2F12", "space_group": "C2/m", "property": "refractive index and optical absorption", "method": {"name": "r²SCAN by independent particles, moved to HSE06's gap, without excitons, local fields, phonons or spin–orbit coupling", "program": "dft", "known_error": "We have no test on magnets, and in our tests on 54 other crystals with direct gaps over 1.2 eV, it missed the refractive index measured below the gap by 3% on average."}, "notes": ["The onsets share the error of HSE06's gap. We have no test on such magnets, and in our tests on 44 magnetic insulators of 3d metals HSE06 missed the measured gap by 0.7 eV on average.", "The remaining notes are on the crystal's structure and ground state.", "r²SCAN can choose the wrong magnetic order, or give one to a crystal that really has none."], "caution": "Some of these results are doubtful; see the notes after them.", "structure": {"cell": {"a": 12.115, "b": 7.464, "c": 6.609, "beta": 119.98}, "sites": [["Ag", "2a", 0, 0, 0], ["Ag", "4i", 0.2674, 0, 0.5384], ["Ag", "4i", 0.3006, 0, 0.983], ["Sc", "4h", 0, 0.2507, 0.5], ["F", "4i", 0.1001, 0, 0.6685], ["F", "4i", 0.4933, 0, 0.6769], ["F", "8j", 0.0664, 0.188, 0.2689], ["F", "8j", 0.1881, 0.3076, 0.716]], "relaxed_in": "r²SCAN", "starting_structure": "a calculated one from the Alexandria database"}, "values": {"refractive_index_at_long_wavelengths": 1.8, "electronic_permittivity": 3.26, "refractive_index_at_589_nm": 1.81, "refractive_index_at_589_nm_by_polarisation": {"along b": 1.82, "at 9° from a": 1.67, "nearly perpendicular to the ab plane": 2.0}, "birefringence_at_long_wavelengths": 0.179, "birefringence_at_589_nm": 0.331, "abbe_number": null, "onset_of_direct_absorption_at_1_per_μm_eV": 1.71, "onset_above_band_gap_eV": 0.03, "onset_of_direct_absorption_at_10_per_μm_eV": 2.49, "direct_absorption_at_589_nm_per_μm": 7.1, "efficiency_of_an_ideal_solar_cell_0.5_μm_thick_by_direct_absorption_percent": 25.4}, "ground_state": {"method": "r²SCAN", "program": "dft", "energy_above_hull_meV_per_atom": 58, "magnetic_order": "antiferromagnetic"}, "notes_on_the_results": {"notes": ["Every transition is moved up by 1.44 eV, which makes the least direct gap 1.71 eV, as in HSE06. The band gap in HSE06 is 1.68 eV, and without phonons nothing is absorbed between the two.", "The transition across r²SCAN's least direct gap is forbidden or nearly so: its Kane energy 2|p|²/m is under 0.01 eV. No transition at that point up to 3.0 eV higher has a mean Kane energy of 1 eV.", "Up to 9 eV, the mean ε₂, smoothed by 0.1 eV, has 5 peaks, of which the lowest in energy and the most prominent are 1.2 at 2.1 eV, 1.5 at 2.6 eV, 1.3 at 6.6 eV and 1.6 at 7.5 eV.", "Light of 589 nm lies above the direct gap, so the index there is the real part of a complex one, which we haven't tested and which can change fast with the wavelength. The mean index doesn't rise from 656 nm to 486, where it is 2.00 and 1.85, so it has no Abbe number.", "Sunlight (AM1.5G) offers 23.1 mA/cm² above the band gap of 1.68 eV, of which a film 500 nm thick on a mirror, with no reflection at its front, absorbs 20.1. With only the radiative loss of a perfect absorber with that gap, a film's efficiency would be 25.4%. That is as uncertain as the absorption near the edge.", "The shift exceeds the gap that it corrects, so the strength of the absorption near the edge is uncertain. Where that absorption is strong, the index is uncertain too, even at long wavelengths. In a magnet one shift for all transitions is crude, and those within an ion's own shell, which colour many such crystals, are missing.", "The remaining notes are on the crystal's structure and ground state.", "Without a U, the gap in r²SCAN of a compound with moments on an open d shell can be several times too narrow."]}, "run_times": {"this_property": ["HSE06 single point with band energies (38 atoms, 15 k-points, bands at 7 k-points, spin-polarised): 64 s on 32 vCPUs (AMD EPYC).", "r²SCAN single point with independent-particle optics (38 atoms, 81 k-points, 333 bands, k·p interpolation between the k-points, spin-polarised): 2.8 min on 16 vCPUs (AMD EPYC).", "r²SCAN single point with independent-particle optics (38 atoms, 81 k-points, 1 k-point for the optics, 64 empty bands, spin-polarised): 52 s on 16 vCPUs (AMD EPYC).", "Together these used 93 vCPU-minutes."]}}